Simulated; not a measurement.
{"film": "amorphous In–Ga–Zn oxide (In:Ga:Zn = 2:1:1)", "defect": "an oxygen vacancy", "method": "Plane-wave PAW DFT in VASP 6.6.1, with the potentials In_d, Ga_d_GW, Zn, O and H, at 450 eV, in a periodic amorphous cell of about 72 metal atoms, made self-consistent at the one k-point (¼, ¼, ¼). Each run begins with a rough one in PBEsol, which in a charged cell gives a BRMIX warning, as it starts from neutral atoms. Every run is a single point at a structure that r²SCAN relaxed in our DFT code, in a cell that a learned potential had quenched. A defect's structure is a minimum from a search about one site. It needn't be the lowest there, nor its charge the stable one. The cell has one defect for about 100 O, and a uniform background cancels any charge. Its O are matched to the perfect film's by the least movement, which also names any vacant site, and a distance from the defect is from the nearest of that site and its H. The O K edge is the absorption of X-rays by one O's 1s electron, in the dipole approximation, as the mean of three polarisations. The cell is made self-consistent, without spin, with a whole 1s electron or half of one taken from that O and from the cell, in the meta-GGA r²SCAN or LAK. With that density held, the empty levels are found at four special k-points. A line's energy is its level, plus the cost in total energy of the whole hole in the same functional, plus one constant for each method, which puts crystalline ZnO's highest peak at 537.6 eV, the median of seven published spectra, which span 1.1 eV. Lines are Gaussians, 1 eV wide at half height, and there are no vibrations or excitations of a second electron. Everything is for 528 to 548 eV. The edge is where the cross-section first reaches 0.25 Mb, the mean energy is weighted by it, and a peak is a maximum that stands out by 3% of the highest. An initial-state shift is the depth of r²SCAN's 1s level with no hole, less the mean in the perfect cell. For that, the levels of the half of the atoms that lie furthest from the defect are aligned with the perfect cell's. The O is the hydroxyl's, or at a vacancy the one within 4 Å whose level the vacancy changes most, up or down. It's compared with the O at the same site of the perfect film. A film's spectrum would be the mean over all its O. The initial-state shifts aren't corrected for the charged defect's periodic images or background. In, Ga and Zn count as bonded to O within 2.65, 2.35 and 2.5 Å, and to H within 2.45, 2.2 and 2.25, and H to O within 1.3.", "film's_making": "The film is modelled by 8 cubic, periodic and stoichiometric cells of 171 atoms, with no surface and no hydrogen of their own. A learned potential cooled each from a melt, at 10 K/ps from 1,900 to 700 K, at no pressure. r²SCAN relaxed the cells to zero pressure, though a cube keeps a shear stress of about 1 GPa, and aged them: it put a vacancy (neutral, and +2) or a proton at each O, or a hydride beside each metal atom, relaxed, undid that and relaxed again, and kept any form that was over 0.04 eV lower with no O–O or metal–metal bond. A wider search can still find lower ones. A sputtered or ALD film isn't made so, and its structure may differ.", "known_errors": "At three sites in r²SCAN with a whole hole, a 3×3×3 mesh in place of the four k-points changed the cross-section by 1% on average, and moved the edge and peaks by at most 0.1 eV, though a faint peak can come or go. No larger cell was tried, and no second code has repeated a spectrum.", "lab_check": "Six measured peaks of crystalline β-Ga₂O₃, In₂O₃ and Mg(OH)₂ were compared with our nearest ones. On the scale that we had fixed beforehand, from the highest peaks of ZnO and MgO, r²SCAN's with a whole hole were 1.0 eV off on average, or 30% of the peaks' spacing, which misses our bar of 15%. That matched different peaks of MgO, so after seeing the spectra we set the scale here on ZnO alone. On it the miss is 0.5 eV (15%) with a whole hole in either functional, which is no fresh test. Half a hole does as well on the oxides, but gives no separate first peak in the hydroxide. The heights weren't checked, and we found no measured spectrum of a film like these or of a defect.", "series": "O K edges: oxygen vacancies in amorphous In–Ga–Zn oxide (In:Ga:Zn = 2:1:1)", "cell": {"name": "cell 7, site 111", "atoms_with_no_defect": "In36 Ga18 Zn18 O99", "side_Å": 13.11, "film's_density_g/cm³": 6.1}, "charge": "+2", "metals_about_the_vacant_site_in_the_perfect_film": "In2Ga2", "atoms_within_4_Å_of_the_defect_or_described_below,_by_their_numbers_in_this_cell,_xyz_in_Å": "the vacant site: 0.00 0.00 0.00; O 155: 0.23 0.25 1.74; O 83: -1.70 1.04 -0.98; In 13: -0.07 0.57 -2.16; In 23: -2.35 -0.77 -0.08; Ga 36: 2.28 -0.97 -0.29; Ga 53: -1.00 1.57 1.77; O 140: 1.21 -2.29 0.40; O 169: -1.18 -1.48 -1.83; O 85: 1.66 -0.64 -2.02; In 24: 0.09 -1.96 2.24; O 88: 2.91 0.53 0.58; O 100: 1.15 2.22 -1.69; O 111: -1.59 -2.45 0.89; O 164: -2.61 0.67 1.52; Zn 61: -0.42 -3.00 -0.72; Zn 70: 2.12 0.41 2.41; O 107: -1.12 3.20 0.84; Zn 69: 0.31 3.52 -0.47", "about_this_form": ["A wider search in r²SCAN has since found a lower form at this site and charge.", "The film doesn't go back once this defect is undone, so its changes include a lasting rearrangement."], "O": "atom 83", "is": "the most changed O within 4 Å", "neighbours_(and_how_many_O_each_metal_has)": "In at 2.05 Å (4 O), In at 2.07 Å (5 O), In at 2.12 Å (5 O)", "from_the_defect_Å": 2.22, "in_the_perfect_film": "In at 2.01 Å (4 O), In at 2.11 Å (6 O), In at 2.13 Å (6 O)", "moved_from_there_Å": 0.77, "initial-state_shift_in_r²SCAN_eV": 0.17, "of_which_the_change_from_the_perfect_film_eV": 0.58, "absorption_in_the_perfect_film": {"cross-section_in_Mb_at_every_0.5_eV_from_528_eV": {"r²SCAN, whole hole": "0.00 0.00 0.00 0.01 0.03 0.10 0.22 0.39 0.65 0.94 0.97 0.75 0.51 0.39 0.40 0.54 0.60 0.55 0.61 0.77 0.79 0.73 0.67 0.65 0.63 0.54 0.48 0.45 0.39 0.34 0.36 0.36 0.36 0.39 0.42 0.43 0.42 0.42 0.42 0.41 0.41", "r²SCAN, half a hole": "0.00 0.00 0.00 0.02 0.07 0.14 0.26 0.42 0.68 0.95 1.02 0.83 0.58 0.49 0.59 0.68 0.60 0.59 0.74 0.84 0.86 0.83 0.76 0.75 0.74 0.70 0.69 0.61 0.50 0.45 0.43 0.41 0.43 0.47 0.48 0.47 0.46 0.46 0.46 0.46 0.47", "LAK, whole hole": "0.00 0.00 0.00 0.01 0.04 0.12 0.24 0.40 0.65 0.90 0.90 0.71 0.50 0.39 0.40 0.54 0.60 0.56 0.62 0.74 0.73 0.69 0.63 0.61 0.60 0.52 0.47 0.45 0.39 0.34 0.35 0.35 0.36 0.39 0.42 0.42 0.40 0.41 0.41 0.40 0.39"}, "peaks_in_eV_(and_Mb)": {"r²SCAN, whole hole": "532.8 (1.00), 535.9 (0.60), 537.8 (0.80)", "r²SCAN, half a hole": "532.8 (1.03), 535.5 (0.68), 538.0 (0.86)", "LAK, whole hole": "532.7 (0.94), 535.9 (0.60), 537.7 (0.75), 545.2 (0.42)"}, "edge_eV": {"r²SCAN, whole hole": 531.11, "r²SCAN, half a hole": 530.97, "LAK, whole hole": 531.05}, "mean_energy_eV": {"r²SCAN, whole hole": 538.59, "r²SCAN, half a hole": 538.66, "LAK, whole hole": 538.56}}, "absorption_with_the_defect": {"cross-section_in_Mb_at_every_0.5_eV_from_528_eV": {"r²SCAN, whole hole": "0.00 0.00 0.00 0.00 0.00 0.03 0.10 0.28 0.64 1.11 1.26 0.99 0.70 0.56 0.54 0.54 0.54 0.52 0.50 0.53 0.58 0.60 0.58 0.50 0.47 0.46 0.43 0.38 0.36 0.37 0.38 0.39 0.38 0.37 0.36 0.41 0.49 0.52 0.48 0.45 0.44", "r²SCAN, half a hole": "0.00 0.00 0.00 0.00 0.02 0.07 0.16 0.31 0.59 1.02 1.30 1.14 0.85 0.76 0.74 0.71 0.68 0.60 0.59 0.65 0.71 0.73 0.67 0.62 0.59 0.55 0.51 0.45 0.44 0.43 0.44 0.43 0.42 0.40 0.43 0.50 0.54 0.53 0.51 0.48 0.48", "LAK, whole hole": "0.00 0.00 0.00 0.00 0.01 0.03 0.11 0.31 0.69 1.13 1.20 0.95 0.70 0.57 0.52 0.52 0.52 0.50 0.48 0.51 0.55 0.56 0.54 0.47 0.44 0.42 0.40 0.37 0.36 0.38 0.38 0.39 0.37 0.36 0.36 0.41 0.49 0.51 0.48 0.45 0.44"}, "peaks_in_eV_(and_Mb)": {"r²SCAN, whole hole": "532.9 (1.27), 538.6 (0.60), 546.3 (0.52)", "r²SCAN, half a hole": "533.0 (1.30), 538.4 (0.73), 546.1 (0.54)", "LAK, whole hole": "532.8 (1.23), 538.5 (0.56), 546.3 (0.51)"}, "edge_eV": {"r²SCAN, whole hole": 531.43, "r²SCAN, half a hole": 531.34, "LAK, whole hole": 531.38}, "mean_energy_eV": {"r²SCAN, whole hole": 538.51, "r²SCAN, half a hole": 538.5, "LAK, whole hole": 538.48}}, "change_from_the_perfect_film_eV": {"edge": {"r²SCAN, whole hole": 0.32, "r²SCAN, half a hole": 0.37, "LAK, whole hole": 0.33}, "mean energy": {"r²SCAN, whole hole": -0.07, "r²SCAN, half a hole": -0.16, "LAK, whole hole": -0.08}}, "run_times": ["r²SCAN ground state, with core levels and field gradients, in VASP, 2 runs (170 to 171 atoms): 644 to 917 s each on 16 vCPUs (AMD EPYC, Intel Xeon).", "r²SCAN single point with a core hole, and its absorption at that density, in VASP, 2 runs (170 to 171 atoms): 2,075 to 2,826 s each on 16 vCPUs (AMD EPYC, Intel Xeon).", "r²SCAN single point with half a core hole, and its absorption at that density, in VASP, 2 runs (170 to 171 atoms): 2,047 to 2,550 s each on 16 vCPUs (AMD EPYC, Intel Xeon).", "LAK single point with a core hole, and its absorption at that density, in VASP, 2 runs (170 to 171 atoms): 2,783 to 2,993 s each on 16 vCPUs (AMD EPYC, Intel Xeon).", "LAK ground state, with core levels and field gradients, in VASP, 2 runs (170 to 171 atoms): 827 to 830 s each on 16 vCPUs (AMD EPYC)."]}